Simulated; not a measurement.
{"step": "SiCl2SiCl3* → SiCl3* + SiCl2*", "face": "CoSi₂(111)", "about": "Part of a network of reactions for the thermal atomic layer deposition of CoSi2 on itself. The slab was cut from the crystal at rev-vdW-DF2's lattice (a = 5.349 Å), and is 10.7 Å thick, with its lowest 50% of atoms held and Si outermost. In rev-vdW-DF2 it had the lowest surface energy of 18 endings of 9 low-index faces that aren't polar, each in its smallest cell, at chemical potentials midway between those of the film's equilibria with its two neighbouring solids. In rev-vdW-DF2's tests of this slab with Cl, CO and an adatom, a finer k-mesh than the energies' moved an energy of adsorption by up to 0.02 eV (1.6%), a wider cell (where the site was the same) by 0.01 eV (1.2%), and more held layers by 0.09 eV (7.5%), where the percentages are of those energies' mean size.", "method": "Plane-wave PAW DFT in our DFT code. rev-vdW-DF2 made the structures and vibrations, from starts that learned potentials proposed, and r²SCAN+rVV10, optB88-vdW and RPBE are single points on those structures. optB88-vdW is close kin to rev-vdW-DF2, so their agreement shows little, and RPBE has no dispersion, so it binds large fragments too weakly. A star marks what is adsorbed. Each fragment is alone in its cell on a clean face, where a film that grows is crowded and rough. Energies are electronic, with no zero-point energy unless they say so. The slab is Co36Si72, with its lowest 54 atoms held, in a cell of 1.12 nm² by 30 Å, with a dipole correction. Its k-mesh is 2×2 shifted for structures and 3×3 shifted for energies, which are extrapolated from a Gaussian smearing of 0.2 eV. Each energy had a search for lower electronic states. rev-vdW-DF2's also tested for a magnet, and the other methods have spin only where it found one. Wavenumbers are with the slab held still, so by the reduced mass the stretch of a bond to one of its atoms is too low, by up to about half where that atom is much the lighter. Reactants and products are each at their lowest found, and apart, from runs that aren't among those timed here. Atoms count as bonded within 1.22 times the sum of their covalent radii plus 0.1 Å, and hollows of different stacking aren't told apart.", "search": "The learned potential PET-MAD began 18 scans and 40 guesses with the bonds half made, and refined the lowest, which it also tried at 24 other places. Another learned potential climbed from 32 copies of the lowest tops. DFT tried 1 of the lowest paths, and a lower one may exist. Moves between sites and conformers are taken to be faster than the step. One calculator jumped between all these structures, which is the likely cause of any warning on its trajectory's energy.", "known_errors": ["Against 15 barriers of small molecules on Ru, Rh, Ir and NiAl, derived from measurements (three are those of functionals that match molecular beams, one of them RPBE), the mean absolute error was 0.41 eV (46% of the mean size) in rev-vdW-DF2, 0.50 (55%) in r²SCAN+rVV10, 0.35 (39%) in optB88-vdW and 0.16 (18%) in RPBE. On average rev-vdW-DF2 put the 7 from the gas 0.56 eV (77%) too low, the 5 splittings on the surface 0.29 eV (31%) too low and the 3 recombinations 0.28 eV (22%) too high. In rev-vdW-DF2, 29 differences between them of over 0.2 eV (0.87 on average) were 58% off, and 86% had the right sign. So rev-vdW-DF2 missed our pass mark (0.2 eV and 25%, with differences under 50% off and 85% right in sign). RPBE met it. Trends between faces are barely tested. No measured case had a halogen, a precursor or a large ligand, or was on Mo or a silicide.", "A random 162 steps were searched again on PET-MAD alone, about three times as hard and from another seed. In rev-vdW-DF2 its top was over 0.1 eV lower (about 14% of a typical barrier) in 24, and that much higher in 11. Only 10 of the lower ones were converged saddles that lead to the products, and those were at most 0.5 eV lower.", "As a test of the program alone, VASP made r²SCAN+rVV10 single points on the same structures for 1099 steps of smaller fragments without spin. Its barriers differed from our DFT code's by a mean 0.004 eV (0.6% of their mean size), and by at most 0.03."], "outcome": "The top is a saddle that was converged on DFT's forces, with a negative curvature along its mode. DFT relaxations from its two sides gave the structures before and after it. Those could stop at 0.05 eV/Å, so either may be a shelf and no true minimum.", "top_above_the_reactants_eV": {"rev-vdW-DF2": 0.52, "r²SCAN+rVV10": 0.54, "optB88-vdW": 0.58, "RPBE": 0.63, "range": "0.11 eV, 19% of their mean size (0.06 eV without RPBE)"}, "reaction_energy_eV": {"rev-vdW-DF2": -0.72, "r²SCAN+rVV10": -0.92, "optB88-vdW": -0.6, "RPBE": -0.63, "range": "0.32 eV, 45% of their mean size (0.32 eV without RPBE)", "signs": "agree"}, "rates": {"about": "By transition-state theory, at kT/h over the highest in free energy of the top and the two sides, with no tunnelling, diffusion or count of equivalent paths. Where two fragments meet, a constant is per site, and is to be multiplied by both coverages. The adsorbate's atoms vibrate harmonically on a rigid slab, with imaginary modes and those under 50 cm⁻¹ raised to that, which understates the entropy of what is loosely bound.", "°C": [200, 300, 400], "forward": {"rev-vdW-DF2_zero_point_change_to_the_top_eV": -0.02, "rev-vdW-DF2_prefactor_over_the_top_at_300_°C_per_s": "2.0e+12", "log10_rate_constant_per_s": {"rev-vdW-DF2": [7.0, 7.9, 8.6], "r²SCAN+rVV10": [6.8, 7.7, 8.4], "optB88-vdW": [6.3, 7.4, 8.1], "RPBE": [5.7, 6.9, 7.7], "range": [1.3, 1.0, 0.9], "range_without_RPBE": [0.7, 0.5, 0.5]}}, "backward": {"rev-vdW-DF2_zero_point_change_to_the_top_eV": -0.01, "rev-vdW-DF2_prefactor_over_the_top_at_300_°C_per_s": "2.0e+12", "log10_rate_constant_per_s": {"rev-vdW-DF2": [-0.8, 1.5, 3.1], "r²SCAN+rVV10": [-3.2, -0.4, 1.5], "optB88-vdW": [-0.2, 2.0, 3.5], "RPBE": [-1.0, 1.3, 3.0], "range": [3.0, 2.4, 2.0], "range_without_RPBE": [3.0, 2.4, 2.0]}}}, "in_rev-vdW-DF2": {"apart": {"SiCl2SiCl3*": "Si to 1 Co and 1 Si", "SiCl3*": "Si to 1 Co", "SiCl2*": "Si to 1 Co and 1 Si"}, "along_the_path": {"before": {"eV_against_the_top_on_the_structures_mesh": -0.52, "parting_Si2–Si4_Å": 2.38, "bonded": "Si to 1 Co and 1 Si"}, "top": {"eV_against_the_top_on_the_structures_mesh": 0.0, "parting_Si2–Si4_Å": 2.83, "bonded": "Si to 1 Co and 2 Si; Si to 1 Si"}, "after": {"eV_against_the_top_on_the_structures_mesh": -1.28, "parting_Si2–Si4_Å": 4.38, "bonded": "Si to 1 Co and 1 Si (×2)"}}, "at_the_top": {"bonds_to_the_slab_Å": {"Si2–Co(s)": [2.19], "Si2–Si(s)": [2.61, 2.84], "Si4–Si(s)": [2.66]}, "own_bonds_Å": {"Cl1–Si2": 2.09, "Si2–Cl3": 2.09, "Si2–Si4": 2.83, "Si4–Cl5": 2.09, "Si4–Cl6": 2.08, "Si4–Cl7": 2.1}, "bader_charge_e": -0.21, "bader_charges_e": {"Cl1": -0.71, "Si2": 1.46, "Cl3": -0.7, "Si4": 1.87, "Cl5": -0.72, "Cl6": -0.7, "Cl7": -0.71}, "work_function_eV": {"clean": 5.15, "with_it": 5.5}, "d_band_centre_of_the_bonded_atoms_when_clean_eV": -1.26, "largest_move_of_a_slab_atom_Å": 0.23, "wavenumbers_cm-1": "65i 21 33 40 53 92 94 106 115 124 140 159 181 196 234 243 425 476 487 500 509", "structure_Å": "Cl1 0.00 0.00 2.75; Si2 -0.97 -1.54 1.72; Cl3 -2.51 -2.09 3.03; Si4 0.71 -3.58 2.72; Cl5 2.66 -4.34 2.75; Cl6 0.67 -2.69 4.60; Cl7 -0.56 -5.22 2.93; Co(s) -1.22 -1.60 -0.45; Si(s) 0.73 -2.78 0.18; Si(s) -1.25 0.67 -0.04"}}, "run_times": ["a search for a fragment's poses with the learned potential PET-MAD (115 atoms): 820 s on 16 vCPUs (AMD EPYC).", "a search for a step's saddles with the learned potential PET-MAD (115 atoms): 1,702 s on 16 vCPUs (AMD EPYC).", "rev-vdW-DF2 search for a saddle and its ends in our DFT code, with the learned potential PET-MAD choosing the steps (115 atoms): 1,047 s on 16 vCPUs (AMD EPYC).", "rev-vdW-DF2 relaxation of a slab in our DFT code (108 atoms): 32 s on 16 vCPUs (AMD EPYC).", "rev-vdW-DF2 single point on a slab in our DFT code, with a search for lower electronic states, 3 runs (108 to 115 atoms): 27 to 418 s each on 16 vCPUs (AMD EPYC).", "r²SCAN+rVV10 single point on a slab in our DFT code, with a search for lower electronic states, 2 runs (108 to 115 atoms): 159 to 246 s each on 16 vCPUs (AMD EPYC).", "optB88-vdW single point on a slab in our DFT code, with a search for lower electronic states, 2 runs (108 to 115 atoms): 43 to 120 s each on 16 vCPUs (AMD EPYC).", "RPBE single point on a slab in our DFT code, with a search for lower electronic states, 2 runs (108 to 115 atoms): 38 to 51 s each on 16 vCPUs (AMD EPYC).", "searches for saddles and their ends with a learned potential, and not DFT (115 atoms): 27 s on one shared H100.", "rev-vdW-DF2 force constants of an adsorbate by finite differences in our DFT code, 2 runs (115 atoms): 425 to 462 s each on 16 vCPUs (AMD EPYC)."]}